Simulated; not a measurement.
{"formula": "CaTiN2", "space_group": "P4/nmm", "property": "effective masses", "method": {"name": "r²SCAN without spin–orbit coupling or phonons, as the bare bands' conductivity masses, averaged over each edge's carriers at 300 K", "program": "The DFT code and BoltzTraP2 26.3.1", "known_error": "In our tests against HSE06 with spin–orbit coupling, r²SCAN's mean masses were 8% off for the electrons of 12 semiconductors and 13% off for the holes of nine, which were mostly too light."}, "notes": ["A carrier's mass is the harmonic mean over directions.", "The distance to the next band is the least at one k-point, among the states within 0.1 eV of the edge.", "Values are capped at 50 mₑ. A heavier mass is only rough, and the interpolation's noise can make it far too light.", "The remaining notes are on the crystal's structure and ground state.", "A measured crystal that otherwise matches it is reported with a distortion to a lower symmetry, which the calculated one lacks.", "The gap in r²SCAN is typically 20 to 30% too narrow, by our tests."], "values": {"electron_mass_mₑ": 0.35, "electron_masses_by_direction_mₑ": {"in the ab plane": 0.23, "along c": "over 50"}, "electron_density_of_states_mass_mₑ": 1.1, "effective_density_of_conduction_states_at_300_K_per_cm3": 3e+19, "conduction_bottom_at": "Γ", "distance_to_the_next_conduction_band_eV": 1.74, "hole_mass_mₑ": 0.58, "hole_masses_by_direction_mₑ": {"in the ab plane": 0.43, "along c": 1.7}, "hole_density_of_states_mass_mₑ": 1.2, "effective_density_of_valence_states_at_300_K_per_cm3": 3.4e+19, "valence_top_at": "Γ", "distance_to_the_next_valence_band_eV": 0.0}, "structure": {"origin_choice": 2, "cell": {"a": 3.779, "c": 7.528}, "sites": [["Ca", "2c", 0.25, 0.25, 0.3501], ["Ti", "2c", 0.25, 0.25, 0.9076], ["N", "2a", 0.75, 0.25, 0], ["N", "2c", 0.25, 0.25, 0.6638]], "relaxed_in": "r²SCAN", "starting_structure": "a calculated one from the Alexandria database"}, "ground_state": {"method": "r²SCAN", "program": "dft", "energy_above_hull_meV_per_atom": 0, "magnetic_order": "none"}, "notes_on_the_results": {"notes": ["Electrons, whose edge lies at Γ: 0.23 mₑ in the ab plane and 4100 along c, with a harmonic mean of 0.35. Their density-of-states mass, with all bands and valleys, is 1.13 mₑ. At the edge's own wavevector, the next band lies 1.80 eV higher. Among the states within 0.1 eV of the edge, that vertical distance falls to about 1.74 eV.", "Two bands meet at the valence top."]}, "run_times": {"this_property": ["r²SCAN single point with band energies, 5 runs (8 atoms, 100 k-points): from 6 s (bands at 2 k-points) to 12 s (bands at 253 k-points) on 4 vCPUs (AMD EPYC), summing to 47 s.", "r²SCAN single point with band energies, 2 runs (8 atoms, 100 k-points, bands at 320 k-points): 6 s each on 16 vCPUs (AMD EPYC).", "BoltzTraP2, band interpolation and Boltzmann transport (8 atoms, 3 bands, 732 irreducible k-points): 31 s on 4 vCPUs (AMD EPYC).", "Together these used 8.4 vCPU-minutes."]}}